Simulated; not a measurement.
{"formula": "Ac2MgCrO6", "space_group": "P2_1/c", "property": "refractive index and optical absorption", "method": {"name": "r²SCAN+U by independent particles, moved to HSE06's gap, without excitons, local fields, phonons or spin–orbit coupling", "program": "dft", "known_error": "We have no test on magnets, and in our tests on 54 other crystals with direct gaps over 1.2 eV, it missed the refractive index measured below the gap by 3% on average."}, "notes": ["The onsets share the error of HSE06's gap. In our tests on 44 magnetic insulators of 3d metals, HSE06 missed the measured gap, mostly an edge of absorption, by 0.7 eV on average, and was usually too wide.", "Coordinates of k are in the reciprocal axes of the conventional cell.", "The remaining notes are on the crystal's structure and ground state.", "The crystal's structure is within 0.1 Å of space group C2/m.", "r²SCAN+U can choose the wrong magnetic order, or give one to a crystal that really has none."], "caution": "Some of these results are doubtful; see the notes after them.", "values": {"refractive_index_at_long_wavelengths": 2.16, "electronic_permittivity": 4.67, "refractive_index_at_589_nm": 2.27, "refractive_index_at_589_nm_by_polarisation": {"along b": 2.22, "at 6° from a": 2.23, "nearly perpendicular to the ab plane": 2.36}, "birefringence_at_long_wavelengths": 0.091, "birefringence_at_589_nm": 0.139, "abbe_number": null, "onset_of_direct_absorption_at_1_per_μm_eV": 2.62, "onset_above_band_gap_eV": 0.13, "onset_of_direct_absorption_at_10_per_μm_eV": 2.77, "direct_absorption_at_589_nm_per_μm": 0, "efficiency_of_an_ideal_solar_cell_0.5_μm_thick_by_direct_absorption_percent": 8.9}, "structure": {"cell": {"a": 5.623, "b": 5.596, "c": 9.628, "beta": 125.75}, "sites": [["Mg", "2a", 0, 0, 0], ["Cr", "2d", 0.5, 0, 0.5], ["Ac", "4e", 0.2513, 0.0004, 0.7501], ["O", "4e", 0.222, 0.0012, 0.2598], ["O", "4e", 0.2795, 0.7393, 0.0187], ["O", "4e", 0.2758, 0.2536, 0.021]], "relaxed_in": "r²SCAN+U (U = 1 eV on Cr)", "starting_structure": "a calculated one from the Alexandria database"}, "ground_state": {"method": "r²SCAN+U", "program": "dft", "energy_above_hull_meV_per_atom": 0, "magnetic_order": "ferromagnetic"}, "notes_on_the_results": {"notes": ["Every transition is moved up by 1.68 eV, which makes the least direct gap 2.55 eV, as in HSE06. The band gap in HSE06 is 2.49 eV, and without phonons nothing is absorbed between the two. The calculated cell is nearly 2 copies of a smaller one, whose bands it folds together, so the least direct gap here may be an indirect gap of that smaller cell.", "The transition across r²SCAN+U's least direct gap, at a point near k = (0.5, 0.37, −1) in this cell's folded zone, is forbidden or nearly so: its Kane energy 2|p|²/m is under 0.01 eV. No transition at that point up to 3.0 eV higher has a mean Kane energy of 1 eV.", "Some polarisation reaches 1 per μm at 2.60 eV, and at 2.69 eV all of them do, a spread of 0.09 eV. The first polarisation lies nearly perpendicular to the ab plane and the last at 3° from a, 85° apart.", "Up to 10 eV, the mean ε₂, smoothed by 0.1 eV, has 6 peaks, of which the lowest in energy and the most prominent are 2.6 at 2.9 eV, 1.4 at 3.6 eV, 2.8 at 6.3 eV and 3.8 at 7.6 eV.", "The mean index rises by 0.2009 from 656 to 486 nm, for an Abbe number of 6.3, which doesn't count, since the crystal absorbs at or near those wavelengths.", "Sunlight (AM1.5G) offers 6.3 mA/cm² above the band gap of 2.49 eV, of which a film 500 nm thick on a mirror, with no reflection at its front, absorbs 4.4 by direct transitions. With only the radiative loss of a perfect absorber with that gap, a film's efficiency would be 8.9%. That is as uncertain as the absorption near the edge.", "The shift exceeds the gap that it corrects, so the strength of the absorption near the edge is uncertain. Where that absorption is strong, the index is uncertain too, even at long wavelengths. In a magnet one shift for all transitions is crude, and those within an ion's own shell, which colour many such crystals, are missing.", "The remaining notes are on the crystal's structure and ground state.", "In our tests on oxides of tetravalent or pentavalent Cr, so narrow a gap in r²SCAN with a U was typically a quarter of HSE06's. So it may be several times too narrow, though the only one that we could set against measurement was too wide."]}, "run_times": {"this_property": ["HSE06 single point with band energies (20 atoms, 36 k-points, bands at 10 k-points, spin-polarised): 2.4 min on 32 vCPUs (Intel Xeon).", "r²SCAN+U single point with independent-particle optics, 2 runs (20 atoms, 192 k-points, spin-polarised): 2.0 min (1 k-point for the optics, 84 empty bands) and 51 min (114 empty bands, k·p interpolation between the k-points) on 16 vCPUs (Intel Xeon).", "Together these used 15 vCPU-hours."]}}